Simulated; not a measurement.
{"formula": "Au5Bi2", "space_group": "C2/m", "property": "electric field gradients and quadrupole couplings", "method": {"name": "r²SCAN", "program": "dft", "known_error": "These runs use's own PAW data, which differ from the ground state's."}, "notes": ["Spin–orbit coupling is left out, which can move the gradients at and beside Au and Bi. In our tests it moved some heavy elements' by next to nothing, and Bi's in Bi₂Se₃ by over half."], "structure": {"cell": {"a": 14.231, "b": 5.824, "c": 8.017, "beta": 113.97}, "sites": [["Au", "4g", 0, 0.2419, 0], ["Au", "4i", 0.1341, 0, 0.8666], ["Au", "4i", 0.3493, 0, 0.5513], ["Au", "8j", 0.2111, 0.2477, 0.2016], ["Bi", "4i", 0.1197, 0, 0.4838], ["Bi", "4i", 0.4273, 0, 0.2444]], "relaxed_in": "r²SCAN", "starting_structure": "a calculated one, made by putting other elements into a structure from the Materials Project or the Crystallography Open Database and relaxing it with the learned potential PET-OMat"}, "values": {"sites": {"Au1": {"Vzz_1e21_V_per_m2": 14.3, "asymmetry": 0.68, "isotope": "197Au", "quadrupole_coupling_size_MHz": 190, "highest_NQR_line_MHz": 102}, "Au2": {"Vzz_1e21_V_per_m2": -11.3, "asymmetry": 0.61, "isotope": "197Au", "quadrupole_coupling_size_MHz": 150, "highest_NQR_line_MHz": 79.5}, "Au3": {"Vzz_1e21_V_per_m2": -6.82, "asymmetry": 0.39, "isotope": "197Au", "quadrupole_coupling_size_MHz": 90.2, "highest_NQR_line_MHz": 46.2}, "Au4": {"Vzz_1e21_V_per_m2": -11.2, "asymmetry": 0.24, "isotope": "197Au", "quadrupole_coupling_size_MHz": 148, "highest_NQR_line_MHz": 74.7}, "Bi1": {"Vzz_1e21_V_per_m2": 14.6, "asymmetry": 0.22, "Vzz_axis": "at 89° to its shortest bond (to Au)", "isotope": "209Bi", "quadrupole_coupling_size_MHz": 149, "highest_NQR_line_MHz": 24.7}, "Bi2": {"Vzz_1e21_V_per_m2": 10.7, "asymmetry": 0.71, "Vzz_axis": "at 51° to its shortest bond (to Au)", "isotope": "209Bi", "quadrupole_coupling_size_MHz": 109, "highest_NQR_line_MHz": 17.4}}}, "ground_state": {"method": "r²SCAN", "program": "dft", "energy_above_hull_meV_per_atom": 59, "magnetic_order": "none"}, "notes_on_the_results": {"notes": ["The gradients are for atoms at rest. Vzz is the tensor's principal value of largest size. A coupling is the size of eQVzz/h, for the isotope's tabulated quadrupole moment Q (Stone, IAEA, INDC(NDS)-0833, 2021, and for Bi arXiv:2503.19488). A site's number counts its element's sites in the structure's order.", "By Löwdin's projections in the DFT code, Bi1's p orbital along the axis of Vzz holds 1.07 electrons, and the two across it 1.09 each on average; Bi2's p orbital along the axis of Vzz holds 1.04 electrons, and the two across it 1.10 each on average. These counts move charge from anions to cations, so they compare only between sites with like neighbours, and to about 0.03 electron. In our tests an imbalance of under 0.2 electron followed the gradient poorly.", "The gradient at Au1, Au2, Au3 and Au4 is less sure than the known error says. Those of linear gold(I) were 11 to 38% too small, and those of square-planar gold(III) up to 1.9 mm/s off, most of all where the measured one is near zero.", "At Au1, Au2, Au3 and Au4, a coarser mesh of k-points may change the gradient by up to a quarter, or by 0.04 × 10²¹ V/m² where it is small."]}, "run_times": {"this_property": ["r²SCAN single point with electric field gradients (14 atoms, 672 k-points): 44 s on 16 vCPUs (Intel Xeon).", "r²SCAN single point with electric field gradients on a coarser k-mesh as a check (14 atoms, 288 k-points): 3.4 min on 4 vCPUs (Intel Xeon).", "r²SCAN single point (14 atoms, 288 k-points): 33 s on 16 vCPUs (Intel Xeon).", "Together these used 34 vCPU-minutes."]}}